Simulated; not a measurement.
{"formula": "PbSbO2Cl", "space_group": "Cmcm", "property": "orbital make-up of the electronic states", "method": {"name": "r²SCAN, with Löwdin's projections of the states", "program": "our DFT code", "known_error": "In our tests on 61 crystals, our DFT code and VASP agreed within 0.05 eV on a centre and 1 point on a share nine times in ten, but another choice of orbitals often changes a share by 10 to 60% of itself, and typically moves a centre by 0.1 eV, or by 0.3 for an early metal's d and 0.7 for a metal's p."}, "notes": ["Our DFT code projects the states on free atoms' orbitals, made orthogonal by Löwdin's method, and our own script averages over energy, so counts and shares are approximate.", "A shell's centre is the mean energy of the middle 80% of its filled states, over all its element's atoms, and its marks are the means around their 10% and 90% points. Its count includes its share of the bonds, so a formally empty shell has one too.", "What a shell has below the lowest energy that is counted, as in the 2s bands of N, O and F, is left out, so its count can be short.", "Energies are from the valence-band top, and states are counted down to −12 eV, or −17 for Pb 6s and Sb 5s. A shell may have gaps between its marks, so its centre is a mean and needn't be a level. Weight in a distant band can pull a mark far out, and the centre too.", "The shares of the highest filled and the lowest empty state are means over any states that are degenerate with them. Those within 0.3 eV can differ, since a flatter band nearby can outweigh that state.", "The rest of the states lies in shells that aren't named, such as most elements' outer s, or in no orbital, as between the atoms.", "These states are calculated without spin–orbit coupling, which would split Pb 6p and Sb 5p.", "The remaining notes are on the crystal's structure and ground state.", "The gap in r²SCAN is typically 20 to 30% too narrow, by our tests.", "With spin–orbit coupling a gap in r²SCAN is usually too narrow, so it needn't be nearer the real one than the gap without."], "values": {"filled_shells": {"Pb 6s": {"electrons_per_atom": 1.9, "centre_eV": -6.05, "lower_mark_eV": -8.1, "upper_mark_eV": -1.2}, "Pb 6p": {"electrons_per_atom": 1.0, "centre_eV": -3.45, "lower_mark_eV": -5.2, "upper_mark_eV": -1.8}, "Sb 5s": {"electrons_per_atom": 1.5, "centre_eV": -6.5, "lower_mark_eV": -9.5, "upper_mark_eV": -0.6}, "Sb 5p": {"electrons_per_atom": 1.5, "centre_eV": -3.68, "lower_mark_eV": -5.7, "upper_mark_eV": -0.7}, "O 2p": {"electrons_per_atom": 5.0, "centre_eV": -3.43, "lower_mark_eV": -7.0, "upper_mark_eV": -1.3}, "Cl 3p": {"electrons_per_atom": 5.5, "centre_eV": -2.27, "lower_mark_eV": -3.8, "upper_mark_eV": -1.2}}, "shares_within_0.3_eV_of_the_valence_band_top_percent": {"O 2p": 44, "Sb 5s": 20, "Sb 5p": 15, "Cl 3p": 11, "Pb 6s": 5, "Pb 6p": 2, "the rest": 3}, "shares_within_0.3_eV_of_the_conduction_band_bottom_percent": {"Pb 6p": 49, "Sb 5p": 23, "Sb 5s": 4, "O 2p": 3, "Cl 3p": 1, "the rest": 19}, "shares_of_the_highest_filled_state_percent": {"O 2p": 52, "Sb 5s": 22, "Pb 6s": 9, "Sb 5p": 6, "Cl 3p": 6, "Pb 6p": 1, "the rest": 4}, "shares_of_the_lowest_empty_state_percent": {"Pb 6p": 51, "Sb 5p": 24, "Sb 5s": 4, "O 2p": 1, "the rest": 20}}, "structure": {"cell": {"a": 5.632, "b": 12.356, "c": 5.457}, "sites": [["Pb", "4c", 0, 0.1178, 0.25], ["Sb", "4c", 0, 0.4215, 0.25], ["O", "8e", 0.2741, 0, 0], ["Cl", "4c", 0, 0.7569, 0.25]], "relaxed_in": "r²SCAN", "starting_structure": "a measured one from the Crystallography Open Database"}, "ground_state": {"method": "r²SCAN", "program": "our DFT code", "energy_above_hull_meV_per_atom": 0, "magnetic_order": "none"}, "run_times": {"this_property": ["Our DFT code, r²SCAN single point with density of states (10 atoms, 5×5×5 k-mesh, 1,210-point k-mesh for the density of states): 15 s on 16 vCPUs (AMD EPYC)."]}}